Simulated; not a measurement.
{"formula": "RbCeBr5", "space_group": "C2/c", "property": "relaxed structure and formation energy", "method": {"name": "r²SCAN+rVV10", "program": "dft", "known_error": "On compounds with a large volume per atom in our tests, it missed measured formation enthalpies by 0.06 eV per atom and volumes by 1.7% on average. Its competing phases and elements may have used any of our builds. Put on one zero, their energies agreed within 0.13 meV per atom in nine of ten, but about one magnetic run in fifty ended in another state."}, "notes": ["The hull is built from a list of measured and predicted phases of these elements, in the same method. Most of those were relaxed by a learned potential and then loosely by DFT, which in a few left the potential's cell as it was.", "A label such as Br1 counts that element's sites, in the structure's order.", "The formation energy is relative to bcc Rb, fcc Ce and solid Br₂.", "Our list of phases has no other structure of this formula, so none was compared.", "r²SCAN leaves the 4f electron of trivalent Ce at the Fermi level, which can make an insulator a metal. A partly filled 4f shell has several states in r²SCAN, and a calculation can end in one that is up to 0.1 eV per atom above the lowest.", "The gap of a halide in r²SCAN+rVV10 is typically 25 to 35% too narrow, by our tests."], "caution": "Some of these results are doubtful; see the notes after them.", "values": {"formation_energy_eV_per_atom": -1.813, "energy_above_hull_meV_per_atom": 52, "cohesive_energy_eV_per_atom": 3.61, "band_gap_eV": 1.25, "gap_is_direct": true, "least_direct_gap_eV": 1.25, "density_g_per_cm3": 4.16, "volume_Å3_per_atom": 35.65, "magnetic_order": "none", "dimensions_of_bonding": 3, "is_polar": false, "nearest_neighbours_Å": {"Ce–Br": 2.71, "Rb–Br": 3.42}, "neighbours": {"Rb": "10 Br at 3.42 to 4.14 Å [2 more Br at 4.65 Å]", "Ce": "6 Br (2 at 2.71, 2 at 2.74 and 2 at 2.93 Å) [CeBr₆ octahedron, angles 85 to 95°]", "Br1": "2 Ce at 2.93 Å (170° apart) and 2 Rb at 3.59 and 4.00 Å", "Br2": "1 Ce at 2.74 Å and 2 Rb at 3.42 and 3.66 Å", "Br3": "1 Ce at 2.71 Å and 2 Rb at 3.67 and 4.14 Å"}, "lowest_mixture_of_other_formulas": [{"formula": "Rb2CeBr6", "space_group": "P2_1/c", "share_of_atoms": 0.643, "formation_energy_eV_per_atom": -1.926, "structure_is_from": "Alexandria"}, {"formula": "CeBr4", "space_group": "I4_1/a", "share_of_atoms": 0.357, "formation_energy_eV_per_atom": -1.754, "structure_is_by_analogy": true}], "energy_above_that_mixture_meV_per_atom": 52}, "structure": {"cell": {"a": 12.383, "b": 7.583, "c": 11.679, "beta": 114.46}, "sites": [["Rb", "4e", 0, 0.5059, 0.25], ["Ce", "4a", 0, 0, 0], ["Br", "4e", 0, 0.0331, 0.25], ["Br", "8f", 0.1233, 0.3115, 0.0435], ["Br", "8f", 0.2019, 0.1888, 0.6187]], "relaxed_in": "r²SCAN+rVV10", "before_relaxation": {"source": "a calculated one from the Alexandria database", "space_group": "C2/c", "cell": {"a": 13.148, "b": 8.874, "c": 11.504, "beta": 113.89}, "sites": [["Rb", "4e", 0, 0.4672, 0.25], ["Ce", "4a", 0, 0, 0], ["Br", "4e", 0, 0.0556, 0.25], ["Br", "8f", 0.0864, 0.288, 0.0132], ["Br", "8f", 0.2091, 0.118, 0.6146]]}}, "notes_on_the_results": {"notes": ["DFT reaches this structure both by itself and after a learned potential has taken the relaxation's first steps. No distortion of lower symmetry was looked for, except any that an order of spins or orbitals brings, so the crystal may be unstable against one.", "The crystal's relaxation moved far from the starting structure.", "Through its 6 Br, Ce shares corners with 2 Ce (Ce–Br–Ce 170°). That count leaves out Rb.", "No moments survive from a start with parallel spins.", "The band gap is direct, at a point near k = (0.57, 0.36, −0.19). The conduction bands are as low at Γ, to within 0.01 eV. Here k is in the reciprocal axes of the conventional cell.", "Its Ce comes out tetravalent, with no moment, which is doubtful in a compound without N, O, F or Cl: in our tests Ce was trivalent in all 30 such compounds that had a gap and a measured structure, though most of their formulas ask for that. So the real crystal, if it exists, may have moments on Ce, and then a narrower gap or none, whatever the method's usual error."]}, "run_times": {"relaxation_and_ground_state": ["The learned potential PET-MAD, first guess at the structure, which DFT may not use (14 atoms): 12 s on 4 vCPUs (AMD EPYC).", "r²SCAN+rVV10 single point, 2 runs (14 atoms, 18 k-points, spin-polarised): 13 to 28 s each on 4 vCPUs (AMD EPYC).", "r²SCAN+rVV10 relaxation, 4 runs (14 atoms): from 7 s (15 k-points, 2 steps) to 15 s (15 k-points, 8 steps) on 16 vCPUs, summing to 43 s.", "r²SCAN+rVV10 single point with band energies, 4 runs (14 atoms, 24 k-points): from 4 s (bands at 21 k-points) to 16 s (bands at 61 k-points) on 16 vCPUs (AMD EPYC), summing to 34 s.", "Together these used 24 vCPU-minutes."]}}